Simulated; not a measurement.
{"formula": "MgPdF6", "space_group": "P-31c", "property": "Seebeck coefficient against doping and temperature", "of": {"carriers": "electrons"}, "method": {"name": "Boltzmann equation at a constant relaxation time, on r²SCAN's bands with spin–orbit coupling", "program": "The DFT code and BoltzTraP2 26.3.1", "known_error": "In our only tests with gaps over 1 eV in r²SCAN, on three oxides and TiCoSb, whose gaps reach 2.2 eV, it fell short of all 14 measured coefficients, typically by a third. Our checks add no k-points between the lines that a note describes, so a value can occasionally be off by several times what they show, above all where many bands cross near an edge, as in a supercell."}, "notes": ["Each mass is that of one parabolic band with as many electrons and the same conductivity or Seebeck coefficient.", "The values without an axis are for grains of all orientations side by side.", "While one sign of carrier conducts, the coefficient depends on how the relaxation time changes with energy, and not on its length. The second set of values has scattering in proportion to the density of states, which in doped crystals missed measurements by more, nearly always falling short, and sometimes had the wrong sign.", "Doping only moves the Fermi level in the static crystal's bands, which is crude at 10²¹ per cm³. Phonon drag and polarons are left out, and whether the crystal can be so doped or so heated isn't calculated.", "The remaining notes are on the crystal's structure and ground state.", "In our tests on compounds of Rh, Ir, Pd, Pt or Au with oxygen or a halogen, the gap in r²SCAN was typically 30 to 50% narrower than HSE06's, which may itself be too wide."], "caution": "Some of these results are doubtful; see the notes after them.", "structure": {"cell": {"a": 4.864, "c": 9.17}, "sites": [["Mg", "2c", "1/3", "2/3", 0.25], ["Pd", "2b", 0, 0, 0], ["F", "12i", 0.0121, 0.3259, 0.1217]], "relaxed_in": "r²SCAN", "starting_structure": "a calculated one from the Alexandria database"}, "values": {"net_doping_per_cm3": [1e+18, 1e+19, 1e+20, 1e+21], "seebeck_coefficient_microvolt_per_K": {"300 K": [-771, -572, -375, -184], "600 K": [-846, -648, -450, -253], "900 K": [-879, -680, -482, -284]}, "seebeck_coefficient_with_scattering_by_density_of_states_microvolt_per_K": {"300 K": [-728, -530, -332, -140], "600 K": [-805, -606, -408, -212], "900 K": [-847, -649, -451, -253]}, "seebeck_coefficient_by_axis_microvolt_per_K": {"a": {"300 K": [-773, -575, -377, -187], "600 K": [-850, -651, -453, -257], "900 K": [-882, -684, -485, -287]}, "c": {"300 K": [-769, -570, -372, -180], "600 K": [-843, -644, -446, -250], "900 K": [-875, -677, -478, -280]}}, "conductivity_over_relaxation_time_1e18_per_ohm_m_s": {"300 K": [0.0075, 0.075, 0.74, 6.9], "600 K": [0.0051, 0.051, 0.51, 4.9], "900 K": [0.0038, 0.038, 0.38, 3.7]}, "conductivity_over_relaxation_time_by_axis_1e18_per_ohm_m_s": {"a": {"300 K": [0.0054, 0.054, 0.54, 5.0], "600 K": [0.0038, 0.038, 0.38, 3.6], "900 K": [0.0029, 0.029, 0.29, 2.8]}, "c": {"300 K": [0.012, 0.12, 1.2, 11], "600 K": [0.0078, 0.078, 0.78, 7.3], "900 K": [0.0057, 0.057, 0.57, 5.5]}}, "fermi_level_above_the_conduction_band_bottom_eV": {"300 K": [-0.17, -0.12, -0.06, 0.01], "600 K": [-0.41, -0.29, -0.17, -0.04], "900 K": [-0.66, -0.48, -0.3, -0.12]}, "conductivity_mass_in_electron_masses": {"300 K": [3.8, 3.8, 3.8, 4.1], "600 K": [5.5, 5.5, 5.5, 5.8], "900 K": [7.4, 7.4, 7.4, 7.7]}, "seebeck_mass_in_electron_masses": {"300 K": [8.6, 8.6, 8.5, 8.3], "600 K": [7.7, 7.7, 7.7, 7.5], "900 K": [6.6, 6.6, 6.6, 6.4]}, "highest_power_factor_over_relaxation_time_1e10_W_per_m_K2_s": {"300 K": 23, "600 K": 31, "900 K": 30}, "doping_at_that_power_factor_per_cm3": {"300 K": 1e+21, "600 K": 1e+21, "900 K": 1e+21}, "seebeck_coefficient_at_that_power_factor_microvolt_per_K": {"300 K": -184, "600 K": -253, "900 K": -284}, "gap_of_these_bands_eV": 2.32}, "ground_state": {"method": "r²SCAN", "program": "dft", "energy_above_hull_meV_per_atom": 8, "magnetic_order": "none"}, "notes_on_the_results": {"notes": ["The bands have a gap of 2.32 eV, against a gap of 2.32 eV without spin–orbit coupling.", "Within 0.3 eV of their bottom, the conduction bands have minima at M (3 valleys), at a point near k = (0.33, 0.33, 0.33) (2 valleys, 0.04 eV higher), at Γ (one valley, 0.13 eV higher), at a point near k = (0.37, −0.18, 0.42) (2 valleys, 0.20 eV higher) and further off at other points. Here k is in the reciprocal axes of the conventional cell. Valleys with a barrier of under 15 meV between them count as one. Where two bands cross, the interpolation can make the crossing look like a valley.", "The sums count the calculated bands' states within 1.2 eV of the band edges, with BoltzTraP2's limit on the Fermi function's argument (fd._FD_XMAX) set to 60. For the second set, our script finds the mean squared velocity at each energy in bins of 0.005 meV, on up to eight randomly shifted k-meshes.", "BoltzTraP2 interpolated the bands from 287 k-points that symmetry leaves distinct, and misses further points near the edges by about 1 meV. The crystal's lattice planes lie up to 9.2 Å apart, so each k-point near a band edge was put on a line of 16 across the zone, at right angles to those planes. As a check, the sums were repeated with lines of half as many, and with a Fourier series that is smoother from one line to the next, each time with other random shifts. That changes the given tables of Seebeck coefficients and conductivities by 5% or less, with a coefficient's size taken as at least 86 μV/K and at most 500.", "The highest power factor is sought among the dopings of 10¹⁷ to 10²¹ per cm³ that give the coefficient the carriers' own sign, and leave the Fermi level within 0.5 eV of the gap. At 300, 600 and 900 K it is still rising at one of those limits.", "The remaining notes are on the crystal's structure and ground state.", "The crystal lies 8 meV per atom above another structure of this formula, a measured one (COD 1537398) in space group R-3."]}, "run_times": {"this_property": ["r²SCAN+SOC single point with band energies, 2 runs (16 atoms, 75 k-points): 12 s (bands at 35 k-points) and 42 s (bands at 78 k-points) on 16 vCPUs (Intel Xeon).", "r²SCAN+SOC single point with band energies (16 atoms, 75 k-points, bands at 208 k-points): 95 s on 16 vCPUs (Intel Xeon).", "BoltzTraP2, band interpolation and Boltzmann transport, 3 runs (16 atoms, 10 bands): from 16 s (147 irreducible k-points) to 18 s (287 irreducible k-points) on 4 vCPUs (AMD EPYC), summing to 52 s.", "BoltzTraP2, band interpolation and search for valleys (16 atoms, 10 bands, 85 irreducible k-points): 3 s on 4 vCPUs (Intel Xeon).", "Together these used 43 vCPU-minutes."]}}